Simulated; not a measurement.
{"formula": "Zr3RhAu2Zn3", "space_group": "P-62m", "property": "plasma frequency and Fermi velocity", "method": {"name": "r²SCAN", "program": "The DFT code and BoltzTraP2 26.3.1", "known_error": "In our tests on 28 metals, its plasma frequencies missed the measured ones by 13% in the median and were mostly too high, most of all in the magnets Fe and FeSn, at 1.7 and 2.6 times the measured."}, "notes": ["BoltzTraP2 interpolated the bands from 132 irreducible k-points. The sums over the Fermi surface are at 300 K, without spin–orbit coupling. The plasma frequency is Drude's, unscreened. All electrons are taken to have one mean free path λ, which isn't calculated. Correlations that make electrons heavier are left out."], "values": {"plasma_frequency_eV": 3.05, "rms_fermi_velocity_1e5_m_per_s": 3.35, "resistivity_times_mean_free_path_1e-16_ohm_m2": 20.5, "lowest_plasma_frequency_eV": 2.21, "highest_plasma_frequency_eV": 4.26, "resistivity_times_mean_free_path_along_best_axis_1e-16_ohm_m2": 10.3, "resistivity_times_mean_free_path_along_worst_axis_1e-16_ohm_m2": 40.9}, "structure": {"cell": {"a": 7.508, "c": 3.223}, "sites": [["Zr", "3f", 0.3661, 0, 0], ["Rh", "1a", 0, 0, 0], ["Au", "2d", "1/3", "2/3", 0.5], ["Zn", "3g", 0.7154, 0, 0.5]], "relaxed_in": "r²SCAN", "starting_structure": "a calculated one from the Open Quantum Materials Database"}, "ground_state": {"method": "r²SCAN", "program": "dft", "energy_above_hull_meV_per_atom": 47, "magnetic_order": "none"}, "notes_on_the_results": {"notes": ["The plasma frequency is 2.21 eV in the ab plane and 4.26 along c, with a root mean square of 3.05. On their own k-mesh, these sums have 0.56 states per eV and atom at the Fermi level.", "The resistivity times λ is 40.9 × 10⁻¹⁶ Ω m² in the ab plane and 10.3 along c, with a harmonic mean of 20.5."]}, "run_times": {"this_property": ["r²SCAN single point with band energies, 2 runs (9 atoms, 324 k-points): 22 s (bands at 56 k-points) and 32 s (bands at 132 k-points) on 4 vCPUs (AMD EPYC).", "r²SCAN single point with band energies (9 atoms, 324 k-points, bands at 320 k-points): 24 s on 16 vCPUs (AMD EPYC).", "BoltzTraP2, band interpolation and Boltzmann transport, 2 runs (9 atoms): 4 s (6 bands, 56 irreducible k-points) and 5 s (7 bands, 132 irreducible k-points) on 4 vCPUs (AMD EPYC).", "Together these used 11 vCPU-minutes."]}}